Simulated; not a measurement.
{"formula": "Ca2LaAgSe4", "space_group": "P2/m", "property": "relaxed structure and formation energy", "method": {"name": "r²SCAN+rVV10", "program": "dft"}, "notes": ["A learned potential took the relaxation's first steps, and DFT finished it. No distortion of lower symmetry was looked for, except any that an order of spins or orbitals brings, so the crystal may be unstable against one.", "The hull is built from a list of measured and predicted phases of these elements, in the same method. Most of those were relaxed by a learned potential and then loosely by DFT, which in a few left the potential's cell as it was.", "In our tests the cohesive energies of 22 transition metals missed by 0.4 eV per atom on average, and a compound carries its elements' errors in proportion.", "A label such as Ca1 counts that element's sites, in the structure's order.", "Our list of phases has no other structure of this formula, so none was compared.", "r²SCAN+rVV10 puts Cu's and Ag's filled d levels too high, so such a compound's gap is typically 0.6 to 1.1 eV too narrow, and can close."], "structure": {"cell": {"a": 7.123, "b": 4.244, "c": 7.33, "beta": 109.55}, "sites": [["Ag", "1a", 0, 0, 0], ["Ca", "1f", 0, 0.5, 0.5], ["Ca", "1g", 0.5, 0, 0.5], ["La", "1e", 0.5, 0.5, 0], ["Se", "2m", 0.2476, 0, 0.744], ["Se", "2n", 0.2478, 0.5, 0.251]], "relaxed_in": "r²SCAN+rVV10", "before_relaxation": {"source": "a calculated one from the Alexandria database", "space_group": "P2/m", "cell": {"a": 7.196, "b": 4.278, "c": 7.389, "beta": 109.68}, "sites": [["Ag", "1a", 0, 0, 0], ["Ca", "1f", 0, 0.5, 0.5], ["Ca", "1g", 0.5, 0, 0.5], ["La", "1e", 0.5, 0.5, 0], ["Se", "2m", 0.2502, 0, 0.7442], ["Se", "2n", 0.2482, 0.5, 0.2498]]}}, "values": {"formation_energy_eV_per_atom": -1.858, "energy_above_hull_meV_per_atom": 77, "cohesive_energy_eV_per_atom": 4.69, "band_gap_eV": 1.29, "gap_is_direct": false, "least_direct_gap_eV": 1.63, "density_g_per_cm3": 5.11, "volume_Å3_per_atom": 26.1, "magnetic_order": "none", "dimensions_of_bonding": 3, "is_polar": false, "nearest_neighbours_Å": {"Ca–Se": 2.93, "Ag–Se": 2.97, "La–Se": 2.97}, "neighbours": {"Ag": "6 Se at 2.97 Å [AgSe₆ octahedron]", "Ca1": "6 Se (2 at 2.93 and 4 at 2.95 Å) [CaSe₆ octahedron]", "Ca2": "6 Se (2 at 2.93 and 4 at 2.98 Å) [CaSe₆ octahedron]", "La": "6 Se (2 at 2.97 and 4 at 3.00 Å) [LaSe₆ octahedron]", "Se1": "3 Ca (1 at 2.93 and 2 at 2.95 Å), 1 Ag at 2.97 Å and 2 La at 3.00 Å", "Se2": "3 Ca (1 at 2.93 and 2 at 2.98 Å), 1 La at 2.97 Å and 2 Ag at 2.97 Å"}, "lowest_mixture_of_other_formulas": [{"formula": "CaSe", "space_group": "Fm-3m", "share_of_atoms": 0.5, "formation_energy_eV_per_atom": -2.337, "structure_is_from": "the Materials Project"}, {"formula": "La10Se19", "space_group": "P4_2/n", "share_of_atoms": 0.362, "formation_energy_eV_per_atom": -2.102, "structure_is_from": "the Materials Project"}, {"formula": "Ag", "share_of_atoms": 0.1}, {"formula": "Ag2Se", "space_group": "P2_12_12_1", "share_of_atoms": 0.037, "formation_energy_eV_per_atom": -0.125, "structure_is_from": "the Materials Project"}], "energy_above_that_mixture_meV_per_atom": 77}, "notes_on_the_results": {"notes": ["Through its 6 Se, Ag shares edges with 2 Ag, 6 Ca and 4 La, and corners with 6 Ca. Through its 6 Se, Ca1 shares edges with 4 Ag, 6 Ca and 2 La, and corners with 6 La. Through its 6 Se, Ca2 shares edges with 2 Ag, 6 Ca and 4 La, and corners with 6 Ag. Through its 6 Se, La shares edges with 4 Ag, 6 Ca and 2 La, and corners with 6 Ca.", "The formation energy is relative to fcc Ag, fcc Ca, double hcp La and trigonal Se.", "No moments survive from a start with parallel spins.", "The band gap is indirect, from the zone-boundary point k = (0.5, 0, 0) to Γ. The least direct gap lies at a point near k = (0.08, 0.04, −0.13). Here k is in the reciprocal axes of the conventional cell."], "on_the_method": {"known_error": "On compounds with a large volume per atom in our tests, it missed measured formation enthalpies by 0.06 eV per atom and volumes by 1.7% on average. Its competing phases and elements may have used any of our builds. Put on one zero, their energies agreed within 0.13 meV per atom in nine of ten, but about one magnetic run in fifty ended in another state."}}, "run_times": {"relaxation_and_ground_state": ["The learned potential PET-MAD, first guess at the structure, which DFT may not use (8 atoms): 12 s on 4 vCPUs (AMD EPYC).", "r²SCAN+rVV10 single point, 2 runs (8 atoms): 13 s (48 k-points, spin-polarised) and 17 s (200 k-points) on 4 vCPUs (AMD EPYC).", "r²SCAN+rVV10 relaxation (8 atoms, 48 k-points, 5 steps): 17 s on 4 vCPUs (AMD EPYC).", "r²SCAN+rVV10 single point with band energies (8 atoms, 48 k-points, bands at 115 k-points): 11 s on 16 vCPUs (AMD EPYC).", "r²SCAN+rVV10 single point with band energies, 5 runs (8 atoms, 48 k-points): from 7 s (bands at 15 k-points) to 16 s (bands at 37 k-points) on 4 vCPUs (AMD EPYC), summing to 56 s.", "Together these used 11 vCPU-minutes."]}}